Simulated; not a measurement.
{"material": "amorphous SiO₂/largely crystalline HfO₂ with an oxide layer of 75% Po and 25% Dy", "family": "dipole layers between amorphous silica and largely crystalline hafnia", "design": {"dopant": "Dy", "codopant": "Po", "share": 75}, "added_cations_1e14_per_cm2": {"Dy": 1.81, "Po": 5.44}, "method": "Learned potentials made this structure. NEP89 quenched the two films, and PET-MAD relaxed them, and then, with every mass set to 25 u, melted the middle of the stack at 5000 K, held it at 3200 K for 4.5 ps, cooled it to 1400 K in 9 ps and then to 100 K, and relaxed it. r²SCAN in our DFT code at 500 eV (PAW, Γ point, dipole correction) then relaxed it for up to 12 steps, towards 0.12 eV/Å. Atoms tagged 0 stayed where the potentials put them, and those tagged 2 moved as one body. The undoped stacks' and crystalline oxides' values were calculated beforehand in our DFT code, with the same PAW files. A threshold shift is the vacuum step of a blank, which is the same stack with a layer of HfO₂, less this stack's. The learned potential is poor for open 4f shells, so it melted Y in place of Dy, and only the DFT relaxation tells the two apart. There Dy is trivalent, with its 4f electrons held in the core, so their levels are left out of the gap.", "check_against_measurements": "This method missed its check: for six elements, differences between mean shifts were 0.32 V off, where 0.25 was allowed and predicting no change gives 0.44. That supports a large change's direction, and not its size. The other quantities are unchecked. Measured with Dy alone, in other stacks: about −0.25 V from a 1 nm cap, of which an unknown share reached the interface (Van Elshocht et al., Journal of Vacuum Science and Technology B 27, 209, 2009). No measured shift was compared for Po.", "limits": "There is no silicon channel, gate metal or fixed charge, and the layer was put at the interface by hand. The potentials have no explicit long-range electrostatics. PET-MAD's energies favour large dipoles more than r²SCAN's do, so it probably exaggerates differences between layers. The slab's free faces can set its gap. The melt's height is fixed by an assumed volume for each oxide, which the added thickness mostly repeats.", "note": "This is one small glass. Its step scatters from glass to glass by 0.6 to 1.2 V, depending on the layer, so only the mean of many is a prediction. A state's shares are as our DFT code divides it among the atoms, and another division would give other shares.", "caution": "Some of these results are doubtful; see the notes after them.", "zero_of_the_shifts": "The blank only adds HfO₂ to HfO₂, which should shift nothing, yet its vacuum step lies 0.26 ± 0.05 V from that of the stack with no layer, for an unknown cause. So the zero of these shifts is unsure by about that much, and those from the blank were mostly more negative than the measured ones.", "threshold_shift_of_all_cells_V": {"mean": -0.756, "standard_error": 0.068, "cells": 127, "mean_from_the_stack_with_no_layer": -0.495}, "r2SCAN": {"vacuum_step_hafnia_less_silica_eV": -1.28, "slab_gap_eV": 3.051, "highest_filled_state_shares": {"Si": 0.0, "O": 0.95, "Hf": 0.05, "Po": 0.0, "Dy": 0.0}, "lowest_empty_state_shares": {"Si": 0.02, "O": 0.47, "Hf": 0.02, "Po": 0.47, "Dy": 0.01}, "threshold_shift_V": -0.653, "largest_force_left_eV_per_angstrom": 0.847, "dopants": {"Dy": {"effective_coordination_number": 5.84, "oxygen_bond_angstrom": 2.268, "share_of_its_oxygens_on_Si": 0.33, "share_of_its_oxygens_on_Hf": 0.67}, "Po": {"effective_coordination_number": 3.79, "oxygen_bond_angstrom": 2.101, "share_of_its_oxygens_on_Si": 0.47, "share_of_its_oxygens_on_Hf": 0.32}}, "Si_O_Si_bridges": 40, "oxygens_on_one_Si": 16, "O_O_bonds": 0}, "structure_from_the_learned_potentials": {"cell_angstrom": [10.5, 10.5, 29.0], "elements": "Si O O O O Si Si O O O Si O Si O O Si Si O Si Si O O O O O O O Si O O Si O O O O O O O Si O Si Si O O Si O Si O O O O Si O O O O Si O O O Si O O Si O O Si O O Si Si Si O Hf Hf O O O O O O O O Hf O Hf O O O O O Hf O Hf O Hf O O O O O Hf Hf O O Hf Hf O O O O O Hf Hf O O O O Hf Hf O O O O Hf Hf O O O O Hf Hf O O Hf Hf O Hf Hf O O O Hf O O O O O O O Po Po Po O Po Dy O Dy O O O O O O Po O Po", "tags": "00000101101101110010101010110010110000110110010101101101111000011010010022122212111111222121212112212111221211122211112212211211122222211221221111111111111111111111111", "positions_angstrom": [[2.89, 8.423, 5.585], [7.888, 6.806, 5.933], [8.286, 2.009, 6.911], [9.665, 8.575, 5.437], [4.387, 8.602, 5.01], [6.939, 2.275, 11.799], [6.776, 9.222, 8.466], [4.14, 3.313, 9.588], [8.59, 8.988, 11.556], [8.072, 8.752, 7.603], [1.304, 9.038, 13.492], [9.79, 7.415, 9.981], [1.938, 3.24, 6.652], [7.32, 10.32, 9.537], [5.256, 10.436, 14.446], [8.966, 6.027, 9.679], [1.843, 8.073, 8.126], [3.144, 2.26, 6.172], [5.981, 6.726, 10.277], [1.388, 6.0, 6.127], [6.205, 2.13, 10.355], [4.971, 0.527, 5.42], [0.629, 8.263, 12.163], [1.742, 9.541, 5.228], [9.761, 4.842, 10.429], [8.966, 5.626, 8.121], [7.423, 5.984, 10.224], [0.357, 2.584, 16.787], [0.643, 9.047, 7.585], [0.4, 2.81, 6.348], [0.388, 1.13, 9.907], [2.182, 4.626, 5.889], [3.467, 8.805, 11.78], [7.292, 8.267, 14.42], [7.006, 9.18, 5.175], [5.868, 2.868, 5.864], [1.496, 6.551, 7.658], [10.315, 5.756, 5.829], [10.091, 8.692, 10.965], [6.259, 8.084, 9.466], [8.16, 8.385, 6.008], [7.429, 10.079, 11.174], [10.494, 8.982, 14.509], [10.125, 0.452, 5.957], [8.85, 5.644, 6.498], [1.982, 1.57, 9.972], [0.329, 9.528, 6.047], [2.164, 8.063, 9.688], [4.987, 1.571, 7.923], [7.884, 0.954, 11.884], [3.272, 2.6, 14.744], [9.874, 1.693, 6.929], [0.127, 10.099, 10.347], [6.006, 9.64, 11.774], [2.157, 7.042, 5.15], [7.113, 1.002, 16.324], [2.904, 8.367, 15.782], [10.35, 3.94, 12.819], [2.475, 8.09, 14.213], [5.635, 9.435, 7.34], [4.702, 1.822, 6.331], [6.578, 3.609, 8.226], [3.113, 8.473, 7.202], [9.537, 3.615, 11.445], [10.147, 2.222, 10.856], [1.97, 3.516, 8.237], [2.549, 3.102, 9.687], [10.328, 1.296, 8.414], [8.047, 4.34, 6.034], [5.502, 2.665, 9.028], [7.188, 3.207, 6.756], [5.518, 9.542, 5.726], [3.389, 2.11, 22.163], [10.388, 0.64, 23.556], [1.887, 7.473, 18.652], [6.884, 2.11, 22.167], [5.133, 4.597, 23.933], [5.139, 7.038, 23.983], [3.353, 8.951, 18.415], [5.14, 9.847, 23.929], [10.349, 8.132, 18.268], [1.343, 5.577, 19.114], [8.534, 8.626, 20.281], [6.534, 9.498, 15.977], [1.445, 8.462, 20.364], [10.364, 4.308, 19.762], [10.385, 4.638, 21.976], [10.383, 7.361, 22.17], [10.394, 9.889, 21.971], [8.849, 0.301, 18.993], [1.641, 9.844, 23.927], [5.063, 7.78, 18.458], [3.386, 4.638, 21.977], [3.176, 4.643, 19.808], [10.386, 2.112, 22.169], [7.098, 4.705, 19.754], [8.979, 5.662, 19.101], [3.386, 7.359, 22.173], [8.634, 4.597, 23.931], [9.273, 6.482, 16.161], [6.891, 7.357, 22.164], [2.856, 0.421, 17.909], [8.402, 7.193, 17.81], [3.682, 6.519, 19.286], [1.64, 1.786, 23.979], [3.389, 0.64, 23.554], [5.025, 2.378, 18.625], [8.632, 7.042, 23.99], [7.5, 5.552, 14.197], [6.62, 1.291, 19.276], [8.604, 3.401, 20.362], [3.392, 9.884, 21.972], [6.887, 5.891, 23.56], [8.635, 3.227, 22.458], [5.173, 3.809, 20.26], [2.381, 4.904, 13.782], [5.094, 4.471, 15.484], [4.503, 1.351, 16.974], [6.885, 0.642, 23.558], [8.636, 8.477, 22.455], [2.132, 4.009, 10.987], [1.634, 4.594, 23.931], [8.64, 9.85, 23.923], [5.418, 8.65, 20.276], [8.169, 1.831, 17.884], [1.636, 8.475, 22.455], [4.537, 8.362, 16.072], [3.701, 1.27, 19.475], [6.294, 9.349, 18.012], [5.134, 1.79, 23.986], [5.136, 3.229, 22.458], [5.139, 8.475, 22.456], [1.63, 7.036, 23.985], [6.887, 9.887, 21.975], [10.382, 5.89, 23.561], [6.963, 9.921, 19.872], [1.623, 3.402, 20.355], [1.637, 3.228, 22.456], [3.384, 5.889, 23.563], [6.645, 6.525, 19.064], [8.634, 1.79, 23.985], [6.888, 4.635, 21.976], [10.34, 9.591, 19.836], [9.978, 3.163, 18.074], [1.972, 10.478, 13.216], [0.945, 0.063, 18.51], [8.394, 8.98, 16.687], [6.5, 6.992, 16.681], [9.779, 1.422, 16.401], [5.381, 6.779, 11.804], [3.28, 6.889, 11.118], [2.757, 4.212, 15.873], [8.968, 7.084, 14.262], [4.547, 6.24, 9.576], [5.743, 6.327, 14.84], [10.408, 9.809, 16.556], [6.944, 3.512, 18.107], [5.47, 2.168, 15.104], [2.27, 7.142, 16.657], [2.19, 9.774, 16.186], [0.651, 3.647, 15.581], [7.968, 3.519, 11.792], [5.852, 2.322, 12.964], [3.769, 3.93, 18.077], [4.285, 10.478, 12.591], [1.857, 2.169, 17.184], [1.768, 3.189, 12.943]]}, "structure_after_r2SCAN": {"cell_angstrom": [10.5, 10.5, 29.0], "elements": "Si O O O O Si Si O O O Si O Si O O Si Si O Si Si O O O O O O O Si O O Si O O O O O O O Si O Si Si O O Si O Si O O O O Si O O O O Si O O O Si O O Si O O Si O O Si Si Si O Hf Hf O O O O O O O O Hf O Hf O O O O O Hf O Hf O Hf O O O O O Hf Hf O O Hf Hf O O O O O Hf Hf O O O O Hf Hf O O O O Hf Hf O O O O Hf Hf O O Hf Hf O Hf Hf O O O Hf O O O O O O O Po Po Po O Po Dy O Dy O O O O O O Po O Po", "tags": "00000101101101110010101010110010110000110110010101101101111000011010010022122212111111222121212112212111221211122211112212211211122222211221221111111111111111111111111", "positions_angstrom": [[2.89, 8.423, 5.585], [7.888, 6.806, 5.933], [8.286, 2.009, 6.911], [9.665, 8.575, 5.437], [4.387, 8.602, 5.01], [6.745, 2.297, 11.864], [6.776, 9.222, 8.466], [4.108, 3.261, 9.621], [8.36, 9.012, 11.576], [8.072, 8.752, 7.603], [0.966, 9.108, 13.478], [9.606, 7.428, 9.996], [1.938, 3.24, 6.652], [7.265, 10.345, 9.534], [4.747, 10.524, 14.308], [8.85, 6.008, 9.678], [1.843, 8.073, 8.126], [3.144, 2.26, 6.172], [5.868, 6.684, 10.169], [1.388, 6.0, 6.127], [6.184, 2.135, 10.346], [4.971, 0.527, 5.42], [0.38, 8.26, 12.167], [1.742, 9.541, 5.228], [9.605, 4.829, 10.484], [8.966, 5.626, 8.121], [7.286, 5.904, 10.126], [-0.228, 2.849, 16.747], [0.643, 9.047, 7.585], [0.4, 2.81, 6.348], [0.264, 1.135, 9.942], [2.182, 4.626, 5.889], [3.353, 8.523, 12.115], [6.588, 8.339, 14.297], [7.006, 9.18, 5.175], [5.868, 2.868, 5.864], [1.496, 6.551, 7.658], [10.315, 5.756, 5.829], [9.855, 8.711, 10.987], [6.238, 8.073, 9.447], [8.16, 8.385, 6.008], [7.209, 10.111, 11.181], [10.125, 9.242, 14.416], [10.125, 0.452, 5.957], [8.85, 5.644, 6.498], [1.859, 1.626, 10.08], [0.329, 9.528, 6.047], [2.176, 8.113, 9.691], [4.987, 1.571, 7.923], [7.635, 0.938, 12.015], [2.691, 2.671, 14.733], [9.874, 1.693, 6.929], [-0.037, 10.105, 10.37], [5.714, 9.72, 11.604], [2.157, 7.042, 5.15], [6.54, 1.098, 16.255], [2.46, 8.525, 15.835], [10.238, 3.855, 12.83], [2.053, 8.167, 14.3], [5.635, 9.435, 7.34], [4.702, 1.822, 6.331], [6.578, 3.609, 8.226], [3.113, 8.473, 7.202], [9.361, 3.59, 11.484], [9.943, 2.211, 10.835], [1.97, 3.516, 8.237], [2.508, 3.115, 9.681], [10.328, 1.296, 8.414], [8.047, 4.34, 6.034], [5.49, 2.67, 9.023], [7.188, 3.207, 6.756], [5.518, 9.542, 5.726], [2.78, 2.276, 22.091], [9.779, 0.806, 23.484], [1.259, 7.648, 18.601], [6.276, 2.276, 22.096], [4.525, 4.763, 23.861], [4.531, 7.205, 23.912], [2.775, 9.153, 18.404], [4.532, 10.013, 23.857], [9.772, 8.387, 18.173], [0.745, 5.757, 19.017], [7.971, 8.77, 20.181], [6.001, 9.596, 15.863], [0.836, 8.628, 20.291], [9.741, 4.534, 19.714], [9.777, 4.804, 21.904], [9.774, 7.527, 22.099], [9.785, 10.055, 21.9], [8.258, 0.453, 18.872], [1.032, 10.01, 23.855], [4.441, 7.936, 18.447], [2.777, 4.805, 21.905], [2.568, 4.821, 19.768], [9.778, 2.279, 22.098], [6.491, 4.861, 19.713], [8.336, 5.889, 19.085], [2.778, 7.525, 22.101], [8.026, 4.764, 23.86], [8.652, 6.566, 16.335], [6.282, 7.523, 22.093], [2.261, 0.602, 17.894], [7.689, 7.472, 17.889], [3.072, 6.7, 19.29], [1.032, 1.952, 23.907], [2.78, 0.806, 23.482], [4.449, 2.558, 18.537], [8.024, 7.208, 23.919], [7.073, 5.669, 14.208], [5.996, 1.377, 19.116], [8.004, 3.561, 20.287], [2.784, 10.05, 21.9], [6.278, 6.057, 23.488], [8.026, 3.394, 22.386], [4.558, 3.962, 20.174], [2.162, 5.006, 13.629], [4.66, 4.43, 15.471], [3.932, 1.471, 16.922], [6.277, 0.808, 23.487], [8.027, 8.643, 22.384], [2.081, 4.152, 10.87], [1.025, 4.76, 23.86], [8.032, 10.016, 23.852], [4.804, 8.888, 20.178], [7.593, 2.002, 17.807], [1.027, 8.641, 22.384], [4.082, 8.641, 16.143], [3.097, 1.511, 19.417], [6.149, 9.147, 17.968], [4.526, 1.957, 23.914], [4.527, 3.396, 22.386], [4.531, 8.642, 22.385], [1.022, 7.202, 23.913], [6.278, 10.053, 21.903], [9.773, 6.056, 23.489], [6.403, 10.071, 19.821], [1.003, 3.605, 20.278], [1.029, 3.394, 22.384], [2.775, 6.055, 23.491], [5.967, 6.66, 19.079], [8.026, 1.956, 23.913], [6.279, 4.801, 21.905], [9.765, 9.795, 19.766], [9.388, 3.334, 18.061], [1.74, 10.483, 13.068], [0.358, 0.298, 18.466], [7.943, 9.06, 16.272], [5.926, 6.982, 16.621], [9.217, 1.678, 16.301], [5.239, 6.666, 11.687], [3.188, 6.794, 11.006], [2.213, 4.32, 15.875], [8.369, 7.309, 14.488], [4.448, 6.244, 9.418], [5.265, 6.299, 14.809], [9.872, 10.053, 16.453], [6.354, 3.653, 18.052], [4.934, 2.244, 15.026], [1.939, 7.23, 16.685], [1.643, 9.893, 16.189], [0.11, 4.035, 15.683], [7.811, 3.518, 11.907], [5.562, 2.416, 12.924], [3.141, 4.11, 17.988], [3.934, 10.412, 12.416], [1.275, 2.337, 17.07], [1.706, 3.299, 12.791]]}, "notes_on_the_results": {"known_limit": "Where our DFT code holds a lanthanide's 4f shell in the core, it uses pslibrary's PAW files with an added f projector. That projector was set by agreement with VASP, so a repeat in VASP isn't wholly independent. "}, "run_times": ["melt and quench of 2 cells with the learned potential PET-MAD, 64 runs (167 atoms): 2,096 to 4,806 s each on 4 vCPUs (AMD EPYC, Intel Xeon).", "r²SCAN relaxation in our DFT code, 128 runs (167 atoms): 538 to 2,374 s each on 16 vCPUs (AMD EPYC, Intel Xeon).", "HSE06 single point in our DFT code, 4 runs (167 atoms): 766 to 1,958 s each on 16 vCPUs (AMD EPYC, Intel Xeon)."]}